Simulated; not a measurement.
{"formula": "SrTaO2N", "space_group": "Cc", "property": "electric field gradients and quadrupole couplings", "method": {"name": "r²SCAN", "program": "dft", "known_error": "In our tests on 74 crystals, 83 quadrupole couplings of various elements lay typically 10% from the measured ones, and within 25% four times in five, though small ones can be far off."}, "notes": ["The gradients are for atoms at rest. Vzz is the tensor's principal value of largest size. A coupling is the size of eQVzz/h, for the isotope's tabulated quadrupole moment Q (Stone, IAEA, INDC(NDS)-0833, 2021). A site's number counts its element's sites in the structure's order.", "Spin–orbit coupling is left out, which can move the gradients at and beside Ta. In our tests it moved some heavy elements' by next to nothing, and Bi's in Bi₂Se₃ by over half.", "The remaining notes are on the crystal's structure and ground state.", "The gap in r²SCAN is typically 20 to 30% too narrow, by our tests."], "caution": "Some of these results are doubtful; see the notes after them.", "structure": {"cell": {"a": 9.792, "b": 5.763, "c": 5.744, "beta": 125.68}, "sites": [["Sr", "4a", 0, 0.2493, 0], ["Ta", "4a", 0.2479, 0.2666, 0.7511], ["O", "4a", 0.2151, 0.0046, 0.4352], ["O", "4a", 0.4929, 0.1993, 0.971], ["N", "4a", 0.267, 0.4959, 0.0048]], "relaxed_in": "r²SCAN", "starting_structure": "a calculated one from the Open Quantum Materials Database"}, "values": {"sites": {"Sr": {"Vzz_1e21_V_per_m2": 2.48, "asymmetry": 0.89, "isotope": "87Sr", "quadrupole_coupling_size_MHz": 18.3, "highest_NQR_line_MHz": 2.84}, "Ta": {"Vzz_1e21_V_per_m2": -12.5, "asymmetry": 0.84, "isotope": "181Ta", "quadrupole_coupling_size_MHz": 959, "highest_NQR_line_MHz": 190}, "O1": {"Vzz_1e21_V_per_m2": -1.94, "asymmetry": 0.81, "isotope": "17O", "quadrupole_coupling_size_MHz": 1.2, "highest_NQR_line_MHz": 0.329}, "O2": {"Vzz_1e21_V_per_m2": 2.2, "asymmetry": 0.42, "isotope": "17O", "quadrupole_coupling_size_MHz": 1.36, "highest_NQR_line_MHz": 0.396}, "N": {"Vzz_1e21_V_per_m2": -2.85, "asymmetry": 0.25, "Vzz_axis": "towards a neighbouring Ta", "isotope": "14N", "quadrupole_coupling_size_MHz": 1.41, "highest_NQR_line_MHz": 1.14}}}, "ground_state": {"method": "r²SCAN", "program": "dft", "energy_above_hull_meV_per_atom": 0, "magnetic_order": "none"}, "notes_on_the_results": {"notes": ["By Löwdin's projections, N's p orbital along the axis of Vzz holds 1.44 electrons, and the two across it 1.38 each on average. These counts move charge from anions to cations, so they compare only between sites with like neighbours, and to about 0.03 electron. In our tests an imbalance of under 0.2 electron followed the gradient poorly.", "Where the asymmetry is near 1, Vzz's sign and axis say little.", "The remaining notes are on the crystal's structure and ground state.", "The crystal's relaxation began in space group P1 with 10 atoms in the primitive cell, and ended within 0.03 Å of the higher symmetry of space group Cc."]}, "run_times": {"this_property": ["r²SCAN single point with electric field gradients (10 atoms, 7×7×7 k-mesh): 10 s on 16 vCPUs (AMD EPYC).", "r²SCAN single point (10 atoms, 7×7×7 k-mesh): 14 s on 16 vCPUs (AMD EPYC).", "Together these used 6.4 vCPU-minutes."]}}